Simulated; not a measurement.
{"formula": "FeF3", "space_group": "R-3c", "property": "electronic permittivity and Born charges", "method": {"name": "HSE06 perturbation theory, with the ions held, on the structure from r²SCAN+U (U = 2.5 eV on Fe), in its magnetic order", "program": "dft", "known_error": "In our tests of HSE06 on 15 magnetic insulators, beside four in which it gave no value or didn't finish, the electronic permittivity was typically 6% from the measured one, and no crystal's mean error was much over 10%, except in two compounds of Eu, whose values were 20 and 51% too high."}, "notes": ["The indices and the reflectance, at normal incidence, hold well below the gap and above the vibrations, and the polarisability is by Clausius and Mossotti's relation. A single permittivity is a mean over directions, and the single index and the reflectance follow from the mean electronic permittivity. The principal indices are listed lowest first, and the birefringence is their spread.", "Tensors have x along a and y in the plane of a and b, and a Born tensor is that of the atom at its site's listed position, with a row for each direction of the field.", "The structure's stability wasn't tested in HSE06.", "The remaining notes are on the crystal's structure and ground state.", "In our tests on five chlorides and bromides, the gap in r²SCAN with a U was up to 1.5 eV too narrow. We have tested no fluoride, whose gap may be several eV too narrow.", "r²SCAN+U can choose the wrong magnetic order, or give one to a crystal that really has none."], "structure": {"cell": {"a": 5.142, "c": 13.426}, "sites": [["Fe", "6b", 0, 0, 0], ["F", "18e", 0.3973, 0, 0.25]], "relaxed_in": "r²SCAN+U (U = 2.5 eV on Fe)", "starting_structure": "a measured one from the Crystallography Open Database"}, "values": {"electronic_permittivity": 2.59, "refractive_index": 1.61, "principal_refractive_indices": [1.602, 1.602, 1.623], "birefringence": 0.021, "reflectance_below_the_gap": 0.054, "electronic_polarisability_Å3_per_formula_unit": 4.23, "electronic_permittivity_tensor": [[2.57, 0, 0], [0, 2.57, 0], [0, 0, 2.63]], "born_charges_e": [{"site": "Fe", "mean": 3.81, "tensor": [[3.75, -0.42, 0], [0.42, 3.75, 0], [0, 0, 3.92]]}, {"site": "F", "mean": -1.27, "tensor": [[-0.72, 0, 0], [0, -1.78, -0.86], [0, -0.85, -1.31]]}]}, "measured": ["Measured: refractive index 1.54 (rhombohedral, single crystal, at 525 nm)."], "ground_state": {"method": "r²SCAN+U", "program": "dft", "energy_above_hull_meV_per_atom": 0, "magnetic_order": "antiferromagnetic"}, "run_times": {"this_property": ["HSE06 single point (8 atoms, 3×3×3 k-mesh, spin-polarised): 6 s on 16 vCPUs (AMD EPYC).", "HSE06 DFPT permittivity and Born charges with their ground state (8 atoms, 3×3×3 k-mesh, 4×4×4 k-mesh for the field's response in a reduced basis, 3×3×3 k-mesh for the exact exchange in that response, spin-polarised): 7.3 min on 16 vCPUs (AMD EPYC).", "Together these used 2.0 vCPU-hours."]}}